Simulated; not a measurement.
{"formula": "CaYNi4In2", "space_group": "Pmm2", "property": "optical response and colour of a metal", "method": {"name": "r²SCAN", "program": "dft", "known_error": "In our tests on 21 metals, its reflectance near 633 nm missed the measured one by 4 percentage points in the median, but by 19 to 28 in copper, TiN and AuAl₂, and in an earlier test by 38 in VN."}, "notes": ["The spectrum is that of independent particles, without local fields or spin–orbit coupling. The free electrons' damping isn't calculated, but taken as 0.1 eV. The transitions between bands are smeared by 0.1 eV, and their lifetimes, which would smooth peaks and dips, are left out.", "A reflectance is a flat surface's at normal incidence, and the colour is that of its mirror reflection in daylight. They and ε are means over polarisations. The film is free-standing and has that mean ε, and the sunlight is AM1.5G. The sphere is far smaller than the wavelength, and a value for a range is a mean over photon energy.", "The lowest plasmon is taken as the first energy at which ε₁ rises through zero with an ε₂ under 2, or under 5 if that zero is sharp. The strongest peak of energy loss can lie far higher. Over 8 eV ε₁ often grazes zero, so the plasmon can be many eV wide, and another zero could have counted. Its energy hasn't been tested against measurement."], "structure": {"cell": {"a": 3.995, "b": 5.064, "c": 7.023}, "sites": [["Ca", "1a", 0, 0, 0], ["Y", "1b", 0, 0.5, 0.4427], ["Ni", "1a", 0, 0, 0.6135], ["Ni", "1b", 0, 0.5, 0.8183], ["Ni", "2h", 0.5, 0.2536, 0.7103], ["In", "1c", 0.5, 0, 0.3728], ["In", "1d", 0.5, 0.5, 0.0598]], "relaxed_in": "r²SCAN", "starting_structure": "a calculated one from the Open Quantum Materials Database"}, "values": {"unscreened_plasma_energy_of_free_electrons_eV": 3.81, "least_unscreened_plasma_energy_over_polarisations_eV": 3.63, "polarisation_of_plasmon_and_onset": "none, as they are those of the mean ε", "lowest_plasmon_eV": 12.31, "interband_onset_eV": null, "reflectance_percent": {"450 nm": 52, "550 nm": 56, "633 nm": 60, "650 nm": 59}, "permittivity_at_633_nm": {"ε1": -5.9, "ε2": 19}, "interband_ε2": {"0.5 eV": 77, "0.75 eV": 52, "1 eV": 32, "1.25 eV": 26, "1.5 eV": 20, "2 eV": 18, "3 eV": 11, "5 eV": 5.9}, "plasmonic_quality_−ε1/ε2_at_633_nm": 0.31, "colour_CIELAB": {"L*": 80, "a*": 3, "b*": 5, "C*": 6}, "sunlight_absorbed_by_an_opaque_piece_percent": 38, "daylight_through_a_10_nm_film_percent": 30, "width_of_hyperbolic_range_eV": 0.0, "absorption_of_a_small_sphere_in_water_um2_per_um3": {"400 to 700 nm": 20, "700 to 1350 nm": 5.8}, "mean_interband_ε2_from_800_to_2500_nm": 39}, "ground_state": {"method": "r²SCAN", "program": "dft", "energy_above_hull_meV_per_atom": 48, "magnetic_order": "none"}, "notes_on_the_results": {"notes": ["The free electrons' plasma energy is 3.81 eV (3.8 along a, 4.0 along b and 3.6 along c). With the transitions between bands, the lowest plasmon lies at 12.31 eV, where the mean ε₁ rises through zero and ε₂, with the free electrons' part, is 0.90.", "The mean ε₂ of the transitions between bands is already over 1 at 0.3 eV, the lowest energy that is looked at, so no onset is given. A clear window, in which it stays under 1 just above the plasmon, is looked for only where the plasmon lies under 5 eV.", "The absorption of a small sphere of it in water has no strong, clear peak between 0.5 and 5 eV, but rises to 92 μm² per μm³ by 5 eV. The sphere's plasmon needs ε₁ near −3.5 and a small ε₂."]}, "run_times": {"this_property": ["r²SCAN single point with independent-particle optics (8 atoms, 420 k-points, 210-point k-mesh for the optics, 135 bands, k·p interpolation between the k-points): 2.0 min on 4 vCPUs (AMD EPYC)."]}}